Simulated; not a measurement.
{"formula": "TaRu", "space_group": "Pm-3m", "property": "orbital make-up of the electronic states", "method": {"name": "r²SCAN, with Löwdin's projections of the states", "program": "our DFT code", "known_error": "In our tests on 61 crystals, our DFT code and VASP agreed within 0.05 eV on a centre and 1 point on a share nine times in ten, but another choice of orbitals often changes a share by 10 to 60% of itself, and typically moves a centre by 0.1 eV, or by 0.3 for an early metal's d and 0.7 for a metal's p."}, "notes": ["Our DFT code projects the states on free atoms' orbitals, made orthogonal by Löwdin's method, and our own script averages over energy, so counts and shares are approximate.", "A shell's centre is the mean energy of the middle 80% of its filled states, over all its element's atoms, and its marks are the means around their 10% and 90% points. Its count includes its share of the bonds, so a formally empty shell has one too.", "Energies are from the Fermi level, and states are counted down to −12 eV, or −17 for Ta 5d. A shell may have gaps between its marks, so its centre is a mean and needn't be a level. Weight in a distant band can pull a mark far out, and the centre too.", "Densities of states are of both spins, and are converged to about 5%, except beside narrow peaks and in dips. Those at the Fermi level are averaged over about 0.1 eV, so beside a steep edge they take in its tail.", "The rest of the states lies in shells that aren't named, such as most elements' outer s, or in no orbital, as between the atoms. Most metals' empty p shells aren't projected on, so their neighbours' counts and shares take in part of that weight.", "These states are calculated without spin–orbit coupling, which would split Ta 5d.", "The remaining notes are on the crystal's structure and ground state.", "A real form can lie above another if it is made at high pressure or temperature. DFT can also misrank two forms, as r²SCAN puts rutile above anatase, and hcp Co above bcc.", "The magnetic orders were compared without spin–orbit coupling, which is strong on Ru, and can change which is lowest.", "r²SCAN can give a metal moments that are too large, or that the real one lacks, and can choose the wrong order."], "caution": "The crystal's structure or ground state is in some doubt; see the notes after the results.", "values": {"filled_shells": {"Ta 5d": {"electrons_per_atom": 3.8, "centre_eV": -3.67, "lower_mark_eV": -5.7, "upper_mark_eV": -0.8}, "Ru 4d": {"electrons_per_atom": 7.3, "centre_eV": -3.68, "lower_mark_eV": -5.6, "upper_mark_eV": -1.6}}, "states_at_the_fermi_level_per_eV_per_atom": 0.99, "mean_states_per_eV_per_atom_in_ranges_from_the_fermi_level": {"−1.5 to 0 eV": 0.41, "−0.3 to 0 eV": 0.92, "0 to 0.3 eV": 1.04, "0 to 1.5 eV": 1.43}, "shares_at_the_fermi_level_percent": {"Ta 5d": 53, "Ru 4d": 39, "the rest": 8}, "states_at_the_fermi_level_per_eV_per_atom_of_its_element": {"Ta 5d": 1.04, "Ru 4d": 0.78}}, "structure": {"cell": {"a": 3.16}, "sites": [["Ta", "1a", 0, 0, 0], ["Ru", "1b", 0.5, 0.5, 0.5]], "relaxed_in": "r²SCAN", "starting_structure": "a calculated one from the Materials Project"}, "ground_state": {"method": "r²SCAN", "program": "our DFT code", "energy_above_hull_meV_per_atom": 98, "magnetic_order": "ferromagnetic"}, "notes_on_the_results": {"notes": ["Within 1.5 eV of the Fermi level the density of states, per eV and atom and averaged over about 0.1 eV, is highest (1.76) at +0.65 eV. Within 1.5 eV of the Fermi level it is lowest (0.22) at −0.85 eV.", "The remaining notes are on the crystal's structure and ground state.", "The crystal lies 98 meV per atom above another structure of this formula, one from our own calculations in space group P2/m."]}, "run_times": {"this_property": ["Our DFT code, r²SCAN single point with density of states (2 atoms, 11×11×11 k-mesh, 21×21×21 k-mesh for the density of states, spin-polarised): 4 s on 4 vCPUs (AMD EPYC)."]}}